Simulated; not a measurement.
{"formula": "ThN", "space_group": "Fm-3m", "property": "plasma frequency and Fermi velocity", "method": {"name": "r²SCAN", "program": "The DFT code and BoltzTraP2 26.3.1", "known_error": "In our tests on 28 metals, its plasma frequencies missed the measured ones by 13% in the median and were mostly too high, most of all in the magnets Fe and FeSn, at 1.7 and 2.6 times the measured."}, "notes": ["BoltzTraP2 interpolated the bands from 195 irreducible k-points. The sums over the Fermi surface are at 300 K, without spin–orbit coupling. The plasma frequency is Drude's, unscreened. All electrons are taken to have one mean free path λ, which isn't calculated. Correlations that make electrons heavier are left out."], "structure": {"cell": {"a": 5.169}, "sites": [["Th", "4a", 0, 0, 0], ["N", "4b", 0.5, 0.5, 0.5]], "relaxed_in": "r²SCAN", "starting_structure": "a measured one from the Crystallography Open Database"}, "values": {"plasma_frequency_eV": 6.7, "rms_fermi_velocity_1e5_m_per_s": 7.54, "resistivity_times_mean_free_path_1e-16_ohm_m2": 9.04}, "ground_state": {"method": "r²SCAN", "program": "dft", "energy_above_hull_meV_per_atom": 0, "magnetic_order": "none"}, "run_times": {"this_property": ["r²SCAN single point with band energies, 3 runs (2 atoms, 11×11×11 k-mesh): from 2 s (bands at 84 k-points) to 6 s (bands at 195 k-points) on 4 vCPUs (AMD EPYC), summing to 12 s.", "BoltzTraP2, band interpolation and Boltzmann transport, 2 runs (2 atoms, 1 band): 5 s (84 irreducible k-points) and 5 s (195 irreducible k-points) on 4 vCPUs (Intel Xeon).", "Together these used 88 vCPU-seconds."]}}